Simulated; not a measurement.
{"formula": "YInSe3", "space_group": "R3m", "property": "infrared spectrum", "method": {"name": "r²SCAN+rVV10, from the harmonic vibrations at Γ and the Born charges, with the response to a field in r²SCAN", "program": "dft", "known_error": "In our tests of r²SCAN on 200 measured infrared and Raman lines of 41 crystals, half of the frequencies were within 1.6% and nine in ten within 7%, soft ones worst, but no intensity was compared with a measurement."}, "notes": ["By symmetry, the optical modes are 4A1 + 4E, seen in both Raman and infrared spectra.", "Only a few kinds of bond are examined in naming a mode's motion, so it may also stretch others.", "The lines are at their harmonic, transverse frequencies. Stability away from Γ wasn't calculated. Intensities are areas, averaged over directions and for a mole of the formula as it's written. A relative one has the largest as 100. Brackets give the direction of the field that is absorbed. Only the main shares of the kinetic energy are given."], "caution": "The crystal's structure or ground state is in some doubt; see the notes after the results.", "structure": {"cell": {"a": 4.14, "c": 29.108}, "sites": [["Y", "3a", 0, 0, 0], ["In", "3a", 0, 0, 0.4784], ["Se", "3a", 0, 0, 0.1835], ["Se", "3a", 0, 0, 0.3912], ["Se", "3a", 0, 0, 0.6182]], "relaxed_in": "r²SCAN+rVV10", "starting_structure": "a calculated one from the Alexandria database"}, "values": {"infrared_active_lines": 8, "strongest_line_cm-1": 176, "its_intensity_km_per_mol": 625, "total_intensity_km_per_mol": 1126, "highest_polar_longitudinal_frequency_cm-1": 266, "lines": [{"frequency_cm-1": 31, "symmetry": "E (⊥ c)", "relative_intensity": 0, "raman_active": true, "kinetic_energy": "Se 47%, In 36%, Y 17%"}, {"frequency_cm-1": 107, "symmetry": "A1 (∥ c)", "relative_intensity": 2, "raman_active": true, "kinetic_energy": "Se 66%, In 18%, Y 16%"}, {"frequency_cm-1": 113, "symmetry": "E (⊥ c)", "relative_intensity": 6, "raman_active": true, "kinetic_energy": "Se 92%"}, {"frequency_cm-1": 167, "symmetry": "A1 (∥ c)", "relative_intensity": 3, "raman_active": true, "kinetic_energy": "Se 82%, In 16%"}, {"frequency_cm-1": 176, "symmetry": "E (⊥ c)", "relative_intensity": 100, "raman_active": true, "kinetic_energy": "Y 54%, Se 45%"}, {"frequency_cm-1": 181, "symmetry": "E (⊥ c)", "relative_intensity": 36, "raman_active": true, "kinetic_energy": "Se 62%, In 38%", "motion": "stretches In–Se"}, {"frequency_cm-1": 218, "symmetry": "A1 (∥ c)", "relative_intensity": 9, "raman_active": true, "kinetic_energy": "Y 58%, Se 34%"}, {"frequency_cm-1": 248, "symmetry": "A1 (∥ c)", "relative_intensity": 23, "raman_active": true, "kinetic_energy": "Se 65%, In 31%", "motion": "stretches In–Se"}]}, "ground_state": {"method": "r²SCAN+rVV10", "program": "dft", "energy_above_hull_meV_per_atom": 27, "magnetic_order": "none"}, "notes_on_the_results": {"notes": ["The Born charges, as means over directions and each element's atoms, are 3.41 for Y, 2.78 for In and −2.07 for Se. A line's dipole needn't follow from the mean Born charges, since their principal values run from 2.19 to 4.02 for Y and from −2.71 to −0.47 for Se.", "The remaining notes are on the crystal's structure and ground state.", "At its size, the gap in r²SCAN+rVV10 is typically 20 to 40% too narrow, by our tests, and can be under half the real one."]}, "run_times": {"this_property": ["r²SCAN+rVV10 finite-difference Γ-point phonons with their ground state (5 atoms, 200 k-points): 31 s on 16 vCPUs (Intel Xeon).", "r²SCAN DFPT permittivity and Born charges with their ground state (5 atoms, 200 k-points, further k-points of its own for the field's response): 39 s on 16 vCPUs (Intel Xeon).", "Together these used 19 vCPU-minutes."]}}